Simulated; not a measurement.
{"formula": "Zr6RhTe2", "space_group": "P-62m", "property": "dilute substitutional solute", "of": {"solute": "Mn"}, "method": {"name": "r²SCAN supercell, relaxed in a fixed cell and corrected for its strain", "program": "dft", "known_error": "In pure non-magnetic metals, plain r²SCAN missed 22 measured heats of solution by 0.13 eV on average and up to 0.5, 32 changes of volume by 0.6 Å³ and up to 3.8, with transition metals' the worst, and 18 bindings with a vacancy by 0.07 eV and up to 0.2, and all three heats at saturation were 0.3 to 0.7 eV too high; no compound was checked."}, "notes": ["One atom of Mn took the place of one of Rh or Te or Zr in a supercell of 54 atoms that repeats every 10.7 Å, and the atoms were relaxed in the fixed cell. Each of four unlike sites was calculated.", "An element's sites are numbered in the order in which the structure lists them.", "The values leave out spin–orbit coupling."], "structure": {"cell": {"a": 7.829, "c": 3.682}, "sites": [["Zr", "3f", 0.4083, 0, 0], ["Zr", "3g", 0.7538, 0, 0.5], ["Rh", "1a", 0, 0, 0], ["Te", "2d", "1/3", "2/3", 0.5]], "relaxed_in": "r²SCAN", "starting_structure": "a calculated one, made by putting other elements into a structure from the Materials Project or the Crystallography Open Database and relaxing it with the learned potential PET-OMat"}, "values": {"replaces": "Rh", "heat_of_solution_from_its_element_eV": -0.12, "chemical_potential_of_the_replaced_atom_for_that_heat_from_its_element_eV": -2.0, "heat_of_solution_at_saturation_eV": 0.18, "change_of_volume_Å3_per_solute_atom": 0.2, "solute_moment_μB": 3.0}, "ground_state": {"method": "r²SCAN", "program": "dft", "energy_above_hull_meV_per_atom": 0, "magnetic_order": "none"}, "notes_on_the_results": {"notes": ["Its heat of solution on Rh is −0.12 eV, counted from antiferromagnetic δ-Mn (space group Im-3m, lower in r²SCAN than its usual form), so dissolving it gives off heat. That is for the growth of the host that favours the solute most, with a chemical potential, counted from the element at 0 K, of −2.00 eV for Rh, in equilibrium with solid Zr₃Te from the Materials Project. The heat would be 0.12 eV on Te, 0.63 eV on Zr2 and 1.04 eV on Zr1, in the growth that favours each. So those differences needn't be site preferences. The Mn prefers the site of Rh to that of Te by 0.35 eV where the host is grown poorest in Rh, the site of Rh to that of Te by 0.01 eV where it is poorest in Te, and the site of Rh to that of Zr2 by 0.27 eV where it is poorest in Zr. At saturation the heat on Rh is 0.18 eV, with chemical potentials, counted from the elements at 0 K, of −0.26 eV for Mn and −1.96 eV for Rh, in equilibrium with solid Zr₆MnTe₂ from the Materials Project. The higher the heat at saturation, the less dissolves.", "With the Mn on Rh, relaxing moves the nearest atoms: 9 Zr by between 0.07 Å inwards and 0.03 Å outwards. The Mn stays on the site, and as nearest neighbours has 9 Zr at 2.69 to 3.12 Å. By the cell's stress and the host's bulk modulus, each atom of Mn would hardly change the crystal's volume, by 0.2 Å³. The Mn has a moment of 3.04 μB. A real solute's may fluctuate or be screened, which this calculation can't show, and its size and heat depend on it. The cell has a net moment of 2.71 μB, along the solute's.", "On Te the Mn would change the volume by −3.2 Å³, has a moment of 3.96 μB, and has 9 Zr at 2.97 Å. On Zr2 it would change the volume by −6.1 Å³, has a moment of 3.98 μB, and has 2 Rh at 2.62 Å and 2 Te at 3.01 Å. On Zr1 it would change the volume by −1.9 Å³, has a moment of 4.22 μB, and has 1 Rh at 2.86 Å, 4 Te at 3.08 Å and 6 Zr at 3.14 to 3.46 Å.", "No site between the atoms was calculated. Each cell was relaxed again after the Mn had been pushed 0.3 Å off its place, so that no symmetry could hold it. That gained no more than 0.02 eV. A lower form may still have been missed. Zero-point motion and the entropy of vibrations are left out."]}, "run_times": {"this_property": ["Choice of a supercell: 3 s on 16 vCPUs (AMD EPYC).", "r²SCAN single point, 11 runs: from 35 s (9 atoms, 1,050 k-points) to 14 min (54 atoms, 175 k-points, spin-polarised) on 16 vCPUs, summing to 39 min.", "r²SCAN relaxation in a fixed cell, 16 runs (54 atoms, 3×3×3 k-mesh): from 49 s (4 steps) to 10 min (spin-polarised, 5 steps) on 16 vCPUs (Intel Xeon), summing to 70 min.", "Together these used 29 vCPU-hours.", "Its runs, timed or not, include those on the perfect crystal, but not any shared ones behind its elements' energies and its competing phases."]}}